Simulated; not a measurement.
{"formula": "DyNi2P2", "space_group": "I4/mmm", "property": "surface energy and work function", "of": {"face": "(0 0 1)", "termination": "half a plane of Dy, with P at 1.15 Å beneath it as cut"}, "method": {"name": "r²SCAN on a slab", "program": "our DFT code", "known_error": "In our r²SCAN tests, work functions were 0.2 eV too low on average and up to 0.7 (37 faces of 16 crystals), and five elements' mean surface energies within 21% of measurement; compounds' are untested."}, "notes": ["The slab has no spin, so any moment that Ni would take up at the face is left out.", "The surface stress is rough: in our test on one face of a metal, it went from 0.8 to 1.9 N/m with the mesh and the thickness.", "The cut leaves half of one plane on each side, and a face that ends in a whole plane can have very different values.", "The cut breaks 26.9 Dy–Ni (3.02 Å), 26.9 Dy–P (2.96 Å) and 6.7 P–P (2.31 Å) bonds per nm², for the two new faces together.", "The slab is bare and stoichiometric. A learned potential (PET-OMat) chose its cut and starting positions, from which r²SCAN relaxed it. A reconstruction may have been missed, and no other thickness was tried.", "The remaining notes are on the crystal's structure and ground state.", "Dy is calculated as trivalent, with its 4f electrons held in the core, so their moment and levels are left out. Its PAW file is pslibrary's, regenerated with an added f projector that was set by agreement with VASP."], "values": {"surface_energy_J_per_m2": 1.49, "work_function_eV": 2.75, "tensile_surface_stress_averaged_over_directions_N_per_m": 1.9, "outer_atoms_move_out_from_slab_middle_A": {"Dy": -0.26}}, "structure": {"cell": {"a": 3.857, "c": 9.302}, "sites": [["Dy", "2a", 0, 0, 0], ["Ni", "4d", 0, 0.5, 0.25], ["P", "4e", 0, 0, 0.3759]], "relaxed_in": "r²SCAN", "starting_structure": "a calculated one from the Materials Project", "slab": {"atoms": 30, "thickness_A": 14.0, "surface_cell": {"a": 3.86, "b": 7.71, "gamma": 90.0}}}, "ground_state": {"method": "r²SCAN", "program": "our DFT code", "energy_above_hull_meV_per_atom": 0, "magnetic_order_without_4f_moments": "none"}, "run_times": {"this_property": ["The learned potential PET-OMat, first guess at the structure, which DFT may not use (5 atoms): 8 s on 4 vCPUs (AMD EPYC).", "The learned potential PET-OMat, screening and relaxations of candidate slabs, 3 runs (at most 112 atoms): from 25 s (1 face) to 1.9 min (12 faces) on 16 vCPUs, summing to 2.8 min.", "Our DFT code, r²SCAN relaxation in a fixed cell, 3 runs (cell with vacuum): from 30 s (20 atoms, 100 k-points, 4 steps) to 49 s (30 atoms, 50 k-points, 5 steps) on 16 vCPUs (AMD EPYC), summing to 2.0 min.", "Our DFT code, r²SCAN single point, 4 runs: from 34 s (10 atoms, 1,680 k-points) to 77 s (30 atoms, 120 k-points, cell with vacuum) on 16 vCPUs (AMD EPYC), summing to 3.3 min.", "Our DFT code, r²SCAN single point, 2 runs (5 atoms): 54 s (4,275 k-points) and 90 s (3,240 k-points) on 4 vCPUs (AMD EPYC).", "Together these used 2.3 vCPU-hours.", "These runs were for 3 cuts of its faces together."]}}